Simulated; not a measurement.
{"formula": "Sc4NiPdCu2", "space_group": "R-3m", "property": "plasma frequency and Fermi velocity", "method": {"name": "r²SCAN", "program": "The DFT code and BoltzTraP2 26.3.1", "known_error": "In our tests on 28 metals, its plasma frequencies missed the measured ones by 13% in the median and were mostly too high, most of all in the magnets Fe and FeSn, at 1.7 and 2.6 times the measured."}, "notes": ["BoltzTraP2 interpolated the bands from 1248 irreducible k-points. The sums over the Fermi surface are at 300 K, without spin–orbit coupling. The plasma frequency is Drude's, unscreened. All electrons are taken to have one mean free path λ, which isn't calculated. Correlations that make electrons heavier are left out."], "structure": {"cell": {"a": 4.566, "c": 22.356}, "sites": [["Sc", "6c", 0, 0, 0.122], ["Sc", "6c", 0, 0, 0.3723], ["Ni", "3a", 0, 0, 0], ["Pd", "3b", 0, 0, 0.5], ["Cu", "6c", 0, 0, 0.2496]], "relaxed_in": "r²SCAN", "starting_structure": "a calculated one from the Alexandria database"}, "values": {"plasma_frequency_eV": 5.42, "rms_fermi_velocity_1e5_m_per_s": 5.22, "resistivity_times_mean_free_path_1e-16_ohm_m2": 9.07, "lowest_plasma_frequency_eV": 5.34, "highest_plasma_frequency_eV": 5.47, "resistivity_times_mean_free_path_along_best_axis_1e-16_ohm_m2": 8.93, "resistivity_times_mean_free_path_along_worst_axis_1e-16_ohm_m2": 9.35}, "ground_state": {"method": "r²SCAN", "program": "dft", "energy_above_hull_meV_per_atom": 4, "magnetic_order": "none"}, "notes_on_the_results": {"notes": ["The plasma frequency is 5.47 eV in the ab plane and 5.34 along c, with a root mean square of 5.42. On their own k-mesh, these sums have 0.70 states per eV and atom at the Fermi level.", "The resistivity times λ is 8.93 × 10⁻¹⁶ Ω m² in the ab plane and 9.35 along c, with a harmonic mean of 9.07."]}, "run_times": {"this_property": ["r²SCAN single point with band energies (8 atoms, 392 k-points, bands at 58 k-points): 18 s on 4 vCPUs (AMD EPYC).", "r²SCAN single point with band energies, 6 runs (8 atoms, 392 k-points): from 7 s (bands at 169 k-points) to 25 s (bands at 1,248 k-points) on 16 vCPUs (AMD EPYC), summing to 88 s.", "BoltzTraP2, band interpolation and Boltzmann transport, 4 runs (8 atoms, 6 bands): from 5 s (58 irreducible k-points) to 12 s (1,248 irreducible k-points) on 4 vCPUs (AMD EPYC), summing to 30 s.", "Together these used 27 vCPU-minutes."]}}